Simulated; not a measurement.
{"formula": "NbV2Ru", "space_group": "Fm-3m", "property": "orbital make-up of the electronic states", "method": {"name": "r²SCAN, with Löwdin's projections of the states", "program": "our DFT code", "known_error": "In our tests on 61 crystals, our DFT code and VASP agreed within 0.05 eV on a centre and 1 point on a share nine times in ten, but another choice of orbitals often changes a share by 10 to 60% of itself, and typically moves a centre by 0.1 eV, or by 0.3 for an early metal's d and 0.7 for a metal's p."}, "notes": ["Our DFT code projects the states on free atoms' orbitals, made orthogonal by Löwdin's method, and our own script averages over energy, so counts and shares are approximate.", "A shell's centre is the mean energy of the middle 80% of its filled states, over all its element's atoms, and its marks are the means around their 10% and 90% points. Its count includes its share of the bonds, so a formally empty shell has one too.", "Energies are from the Fermi level, and states are counted down to −12 eV, or −17 for Nb 4d and V 3d. A shell may have gaps between its marks, so its centre is a mean and needn't be a level. Weight in a distant band can pull a mark far out, and the centre too.", "Densities of states are of both spins, and are converged to about 5%, except beside narrow peaks and in dips. Those at the Fermi level are averaged over about 0.1 eV, so beside a steep edge they take in its tail.", "The rest of the states lies in shells that aren't named, such as most elements' outer s, or in no orbital, as between the atoms. Most metals' empty p shells aren't projected on, so their neighbours' counts and shares take in part of that weight."], "values": {"filled_shells": {"Nb 4d": {"electrons_per_atom": 4.5, "centre_eV": -2.12, "lower_mark_eV": -4.3, "upper_mark_eV": -0.6}, "V 3d": {"electrons_per_atom": 3.8, "centre_eV": -1.84, "lower_mark_eV": -3.9, "upper_mark_eV": -0.5}, "Ru 4d": {"electrons_per_atom": 7.2, "centre_eV": -3.08, "lower_mark_eV": -4.2, "upper_mark_eV": -1.3}}, "states_at_the_fermi_level_per_eV_per_atom": 0.5, "mean_states_per_eV_per_atom_in_ranges_from_the_fermi_level": {"−1.5 to 0 eV": 1.29, "−0.3 to 0 eV": 0.66, "0 to 0.3 eV": 0.47, "0 to 1.5 eV": 1.2}, "shares_at_the_fermi_level_percent": {"V 3d": 45, "Nb 4d": 23, "Ru 4d": 16, "the rest": 16}, "states_at_the_fermi_level_per_eV_per_atom_of_its_element": {"Nb 4d": 0.46, "V 3d": 0.45, "Ru 4d": 0.33}}, "structure": {"cell": {"a": 6.109}, "sites": [["Nb", "4a", 0, 0, 0], ["V", "8c", 0.25, 0.25, 0.25], ["Ru", "4b", 0.5, 0.5, 0.5]], "relaxed_in": "r²SCAN", "starting_structure": "a calculated one from the Alexandria database"}, "ground_state": {"method": "r²SCAN", "program": "our DFT code", "energy_above_hull_meV_per_atom": 62, "magnetic_order": "none"}, "notes_on_the_results": {"notes": ["Within 1.5 eV of the Fermi level the density of states, per eV and atom and averaged over about 0.1 eV, is highest (2.50) at +1.25 eV. Within 1.5 eV of the Fermi level it is lowest (0.30) at +0.50 eV."]}, "run_times": {"this_property": ["Our DFT code, r²SCAN single point with density of states (4 atoms, 10×10×10 k-mesh, 19×19×19 k-mesh for the density of states): 10 s on 4 vCPUs (AMD EPYC)."]}}